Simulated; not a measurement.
{"formula": "RhAl5", "space_group": "Pmma", "property": "optical response and colour of a metal", "method": {"name": "r²SCAN", "program": "dft", "known_error": "In our tests on 21 metals, its reflectance near 633 nm missed the measured one by 4 percentage points in the median, but by 19 to 28 in copper, TiN and AuAl₂, and in an earlier test by 38 in VN."}, "notes": ["The spectrum is that of independent particles, without local fields or spin–orbit coupling. The free electrons' damping isn't calculated, but taken as 0.1 eV. The transitions between bands are smeared by 0.1 eV, and their lifetimes, which would smooth peaks and dips, are left out.", "A reflectance is a flat surface's at normal incidence, and the colour is that of its mirror reflection in daylight. They and ε are means over polarisations. The film is free-standing and has that mean ε, and the sunlight is AM1.5G. The sphere is far smaller than the wavelength, and a value for a range is a mean over photon energy. The dip is the lowest clear local minimum from 390 to 750 nm, and its place is only rough.", "The lowest plasmon is taken as the first energy at which ε₁ rises through zero with an ε₂ under 2, or under 5 if that zero is sharp. The strongest peak of energy loss can lie far higher. Over 8 eV ε₁ often grazes zero, so the plasmon can be many eV wide, and another zero could have counted. Its energy hasn't been tested against measurement."], "caution": "The crystal's structure or ground state is in some doubt; see the notes after the results.", "structure": {"cell": {"a": 7.922, "b": 3.874, "c": 6.419}, "sites": [["Rh", "2e", 0.25, 0, 0.2187], ["Al", "2a", 0, 0, 0], ["Al", "2e", 0.25, 0, 0.6028], ["Al", "2f", 0.25, 0.5, 0.9306], ["Al", "4j", 0.0537, 0.5, 0.3085]], "relaxed_in": "r²SCAN", "starting_structure": "a calculated one from the Alexandria database"}, "values": {"unscreened_plasma_energy_of_free_electrons_eV": 5.72, "least_unscreened_plasma_energy_over_polarisations_eV": 4.76, "polarisation_of_plasmon_and_onset": "along b", "lowest_plasmon_eV": 17.24, "interband_onset_eV": null, "reflectance_percent": {"450 nm": 71, "550 nm": 70, "633 nm": 68, "650 nm": 67}, "permittivity_at_633_nm": {"ε1": -7.7, "ε2": 37}, "dip_in_reflectance": {"wavelength_nm": 740, "reflectance_percent": 65}, "interband_ε2": {"0.5 eV": 37, "0.75 eV": 48, "1 eV": 59, "1.25 eV": 50, "1.5 eV": 36, "2 eV": 36, "3 eV": 15, "5 eV": 6.1}, "plasmonic_quality_−ε1/ε2_at_633_nm": 0.21, "colour_CIELAB": {"L*": 87, "a*": -2, "b*": -1, "C*": 2}, "sunlight_absorbed_by_an_opaque_piece_percent": 30, "daylight_through_a_10_nm_film_percent": 11, "width_of_hyperbolic_range_eV": 0.0, "absorption_of_a_small_sphere_in_water_um2_per_um3": {"400 to 700 nm": 9.3, "700 to 1350 nm": 3.2}, "mean_interband_ε2_from_800_to_2500_nm": 48}, "ground_state": {"method": "r²SCAN", "program": "dft", "energy_above_hull_meV_per_atom": 79, "magnetic_order": "none"}, "notes_on_the_results": {"notes": ["The free electrons' plasma energy is 5.72 eV (4.8 along a, 6.6 along b and 5.6 along c). The plasmon is given for light polarised along b, where the crystal conducts best. With the transitions between bands, the lowest plasmon lies at 17.24 eV, where that polarisation's ε₁ rises through zero and ε₂, with the free electrons' part, is 0.29.", "Up to 8 eV, the mean ε₂ of the transitions between bands has a local peak of 61 at 1.0 eV. For light polarised along b, the ε₂ of the transitions between bands is already over 1 at 0.3 eV, the lowest energy that is looked at, so no onset is given. A clear window, in which it stays under 1 just above the plasmon, is looked for only where the plasmon lies under 5 eV.", "At 633 nm, by axis, ε is 6.7 + 41i along a, −16 + 40i along b and −14 + 31i along c. Depending on the polarisation, it reflects 62% along a, 71% along b and 69% along c, a contrast of 9 points.", "The absorption of a small sphere of it in water has no strong, clear peak between 0.5 and 5 eV, but rises to 74 μm² per μm³ by 5 eV. The sphere's plasmon needs ε₁ near −3.5 and a small ε₂.", "From 1.52 eV to 2.10 eV, ε₁ is negative for one polarisation and positive for another, and that is the widest of several such stretches. But to count as hyperbolic it has to be larger in size than ε₂ in both, and no such range is 0.05 eV wide. Within that stretch it comes nearest at 1.80 eV, where ε is 9.0 + 34i along a, −7.6 + 43i along b and −15 + 35i along c.", "The remaining notes are on the crystal's structure and ground state.", "Another structure of this formula, one from Alexandria in space group I4/mcm, lies 66 meV per atom below the crystal."]}, "run_times": {"this_property": ["r²SCAN single point with independent-particle optics (12 atoms, 320 k-points, 160-point k-mesh for the optics, 103 bands, k·p interpolation between the k-points): 94 s on 4 vCPUs (AMD EPYC)."]}}